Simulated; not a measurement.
{"formula": "ScCr6Ge6", "space_group": "Amm2", "property": "electric field gradients and quadrupole couplings", "method": {"name": "r²SCAN", "program": "dft", "known_error": "In our tests on 74 crystals, none a known magnet or with a U, 83 quadrupole couplings lay typically 10% from the measured ones, but small ones can be far off, and in four salts with nearly degenerate d orbitals Fe's Mössbauer splittings were mostly 1.6 to 3 times too large."}, "notes": ["The gradients are for atoms at rest. Vzz is the tensor's principal value of largest size. A coupling is the size of eQVzz/h, for the isotope's tabulated quadrupole moment Q (Stone, IAEA, INDC(NDS)-0833, 2021). A site's number counts its element's sites in the structure's order.", "The gradients are those of the magnetic state, whose order, uneven filling of the orbitals or slight distortion can give a site a gradient or an asymmetry that the structure's symmetry forbids. Where it makes a site's atoms differ, the largest is given. An NQR line leaves out the hyperfine field of that order, which would split it.", "The remaining notes are on the crystal's structure and ground state.", "r²SCAN can give a metal moments that are too large, or that the real one lacks, and can choose the wrong order.", "r²SCAN's large moments on Cr made several metals' volumes over 5% too large in our tests."], "caution": "The crystal's structure or ground state is in some doubt; see the notes after the results.", "values": {"sites": {"Sc": {"Vzz_1e21_V_per_m2": 1.48, "asymmetry": 0.26, "Vzz_axis": "along b (towards a neighbouring Ge)", "isotope": "45Sc", "quadrupole_coupling_size_MHz": 7.89, "highest_NQR_line_MHz": 1.68}, "Cr1": {"Vzz_1e21_V_per_m2": -2.73, "asymmetry": 0.48, "isotope": "53Cr", "quadrupole_coupling_size_MHz": 9.89, "highest_NQR_line_MHz": 5.13}, "Cr2": {"Vzz_1e21_V_per_m2": -3.44, "asymmetry": 0.13, "isotope": "53Cr", "quadrupole_coupling_size_MHz": 12.5, "highest_NQR_line_MHz": 6.26}, "Ge1": {"Vzz_1e21_V_per_m2": 2.5, "asymmetry": 0.75, "isotope": "73Ge", "quadrupole_coupling_size_MHz": 11.8, "highest_NQR_line_MHz": 1.88}, "Ge2": {"Vzz_1e21_V_per_m2": -11.7, "asymmetry": 0.4, "isotope": "73Ge", "quadrupole_coupling_size_MHz": 55.5, "highest_NQR_line_MHz": 9.13}, "Ge3": {"Vzz_1e21_V_per_m2": -14.7, "asymmetry": 0.19, "isotope": "73Ge", "quadrupole_coupling_size_MHz": 69.8, "highest_NQR_line_MHz": 11.6}}}, "structure": {"cell": {"a": 8.241, "b": 9.246, "c": 5.19}, "sites": [["Sc", "2a", 0, 0, 0], ["Cr", "4c", 0.2519, 0, 0.4785], ["Cr", "8f", 0.2491, 0.2433, 0.2612], ["Ge", "4c", 0.3419, 0, 0.9791], ["Ge", "4d", 0, 0.1608, 0.5095], ["Ge", "4e", 0.5, 0.1647, 0.5141]], "relaxed_in": "r²SCAN", "starting_structure": "a calculated one from the Materials Project"}, "ground_state": {"method": "r²SCAN", "program": "dft", "energy_above_hull_meV_per_atom": 0, "magnetic_order": "antiferromagnetic"}, "notes_on_the_results": {"notes": ["At Cr1, Cr2, Ge1, Ge2 and Ge3, a coarser mesh of k-points may change the gradient by up to a quarter, or by 0.04 × 10²¹ V/m² where it is small.", "The remaining notes are on the crystal's structure and ground state.", "The crystal's relaxation began in space group P6/mmm with 13 atoms in the primitive cell, and didn't keep that symmetry.", "A non-collinear magnetic order, of which none was calculated, is likely to be lower."]}, "run_times": {"this_property": ["r²SCAN single point with electric field gradients, 2 runs (26 atoms, spin-polarised): 58 s (144 k-points) and 1.7 min (240 k-points) on 16 vCPUs (AMD EPYC)."]}}